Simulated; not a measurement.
{"formula": "YFe2In", "space_group": "Pmma", "property": "relaxed structure and formation energy", "method": {"name": "r²SCAN", "program": "dft", "known_error": "On magnetic metals in our tests, it missed measured formation enthalpies by 0.08 eV per atom and volumes by 2% on average. Its competing phases and elements may have used any of our builds. Put on one zero, their energies agreed within 0.13 meV per atom in nine of ten, but about one magnetic run in fifty ended in another state."}, "notes": ["A learned potential took the relaxation's first steps, and DFT finished it. No distortion of lower symmetry was looked for, except any that an order of spins or orbitals brings, so the crystal may be unstable against one.", "The hull is built from a list of measured and predicted phases of these elements, in the same method. Most of those were relaxed by a learned potential and then loosely by DFT, which in a few left the potential's cell as it was.", "In our tests the cohesive energies of 22 transition metals missed by 0.4 eV per atom on average, and a compound carries its elements' errors in proportion.", "The states at the Fermi level are averaged over about 0.1 eV.", "A label such as Fe1 counts that element's sites, in the structure's order.", "The formation energy is relative to hcp Y (ferromagnetic in r²SCAN, unlike the real metal; the moments lower that metal by about 40 meV per Y atom), ferromagnetic bcc Fe and tetragonal In.", "Our list of phases has no other structure of this formula, so none was compared.", "r²SCAN puts the magnetic metals Cr, Fe and Co too low in energy beside many of their compounds, so one that has been made can seem unstable, most of all where that element is among its competing phases. In our tests, the formation energies of CoSb, Co₂P, Zr₂Co, HfCo₂, FeGe, FeSi and Cr₃Si lay about 0.1 to 0.2 eV per atom above measured ones, but those of Pt's alloys with Cr or Fe (CrPt₃, FePt, FePt₃ and Fe₃Pt) lay about as far below.", "r²SCAN can give a metal moments that are too large, or that the real one lacks, and can choose the wrong order."], "caution": "Some of these results are doubtful; see the notes after them.", "values": {"formation_energy_eV_per_atom": -0.228, "energy_above_hull_meV_per_atom": 82, "cohesive_energy_eV_per_atom": 4.19, "band_gap_eV": 0.0, "states_at_fermi_level_per_eV_per_atom": 0.61, "unenhanced_sommerfeld_coefficient_mJ_per_K2_per_mol_of_atoms": 1.45, "density_g_per_cm3": 6.96, "volume_Å3_per_atom": 18.83, "magnetic_order": "ferromagnetic", "kind_of_order_is_decided_in_this_method": false, "net_moment_μB_per_formula_unit": 4.51, "dimensions_of_bonding": 3, "is_polar": false, "nearest_neighbours_Å": {"Fe–Fe": 2.47, "Fe–In": 2.78, "Y–Fe": 2.8}, "neighbours": {"Y": "7 Fe (1 at 2.80, 2 at 2.99 and 4 at 3.24 Å) and 6 In (4 at 3.27 and 2 at 3.31 Å)", "Fe1": "6 Fe (4 at 2.47 and 2 at 2.54 Å), 2 In at 2.82 Å and 4 Y at 3.24 Å [icosahedron]", "Fe2": "6 Fe (4 at 2.47 and 2 at 2.82 Å), 2 In at 2.78 Å and 3 Y (1 at 2.80 and 2 at 2.99 Å)", "In": "4 Fe (2 at 2.78 and 2 at 2.82 Å), 6 Y (4 at 3.27 and 2 at 3.31 Å) and 2 In at 3.42 Å"}, "shortest_distances_of_other_pairs_Å": {"Y–Y": 3.89}, "lowest_mixture_of_other_formulas": [{"formula": "YIn", "space_group": "Cmcm", "share_of_atoms": 0.5, "formation_energy_eV_per_atom": -0.621, "structure_is_by_analogy": true}, {"formula": "Fe", "share_of_atoms": 0.5}], "energy_above_that_mixture_meV_per_atom": 82}, "structure": {"cell": {"a": 5.081, "b": 4.051, "c": 7.317}, "sites": [["Y", "2e", 0.25, 0, 0.2988], ["Fe", "2b", 0, 0.5, 0], ["Fe", "2e", 0.25, 0, 0.9157], ["In", "2f", 0.25, 0.5, 0.6563]], "relaxed_in": "r²SCAN", "before_relaxation": {"source": "a calculated one from the Open Quantum Materials Database", "space_group": "Pmma", "cell": {"a": 5.048, "b": 3.984, "c": 7.26}, "sites": [["Y", "2e", 0.25, 0, 0.2951], ["Fe", "2b", 0, 0.5, 0], ["Fe", "2e", 0.25, 0, 0.9179], ["In", "2f", 0.25, 0.5, 0.6551]]}}, "notes_on_the_results": {"notes": ["The YIn in the mixture lies 17 meV per atom below a measured form, which is in space group Pm-3m (COD 1539397).", "The relaxed crystal is itself among the listed phases, one built by analogy.", "The magnetic order is undecided, since the lowest states are too close to rank with confidence."]}, "run_times": {"relaxation_and_ground_state": ["The learned potential PET-OMat, first guess at the structure, which DFT may not use (8 atoms): 16 s on 4 vCPUs (AMD EPYC).", "r²SCAN single point, 7 runs (8 atoms): from 9 s (280 k-points, light settings) to 31 s (280 k-points, spin-polarised, light settings) on 4 vCPUs (AMD EPYC), summing to 2.2 min.", "r²SCAN single point, 19 runs (spin-polarised): from 8 s (16 atoms, 144 k-points, light settings) to 37 s (32 atoms, 96 k-points, light settings) on 16 vCPUs (AMD EPYC), summing to 4.9 min.", "r²SCAN relaxation, 3 runs (spin-polarised): from 15 s (8 atoms, 280 k-points, 6 steps) to 20 s (16 atoms, 140 k-points, 5 steps) on 16 vCPUs (AMD EPYC), summing to 52 s.", "r²SCAN single point with band energies (8 atoms, 560 k-points, bands at 264 k-points, spin-polarised): 20 s on 16 vCPUs (AMD EPYC).", "Together these used 1.8 vCPU-hours."]}}